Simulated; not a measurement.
{"material": "amorphous Zr₀.₇Al₀.₃O₁.₈₅ on GaN", "family": "amorphous insulators on GaN and silicon carbide", "design": {"channel": "GaN", "host": "Zr", "guest": "Al", "share": 0.3, "nitrogen": 0}, "what": "one cell of amorphous Zr₀.₇Al₀.₃O₁.₈₅", "formula": "Al12Zr28O74", "method": "Quenched from the melt with the learned potential PET-MAD, which also gave the vibrations, and relaxed with its cell in r²SCAN (our DFT code). The gap with vibrations is from one snapshot, so its difference from the gap at rest is noisy. A gap is at Γ. It passes over one filled level for every 20 anions, and up to as many empty ones that are spread over fewer than ten atoms. The optical permittivity is from r²SCAN in VASP.", "check_against_measurements": {"summary": "Barriers for holes were compared with 18 photoemission values from three groups, mostly of simple oxides on GaN. A change of insulator within one group's values was 0.63 eV off, against 1.03 eV for predicting no change, but among the metal oxides alone it was hardly better than predicting no change. Barriers for electrons failed the same check (1.6 eV off, no better than no change), and oxynitrides, the interface's own dipole and the other properties are unchecked.", "properties": {"barrier for holes": {"bar": "missed, with an error in a change of 0.63 eV, where 0.5 was allowed and predicting no change gives 1.03", "least_change_taken_as_resolved": "0.65 eV"}}, "failed": {"barrier for electrons": "an error in a change of 1.63 eV, against a bar of 0.50 and 1.60 for predicting no change"}}, "caveats": ["The hybrid's gaps of these glasses can miss those of real films by about 2 eV either way. Silica's is 9.9 eV against a measured 8.9 (Afanas'ev and Stesmans, 2000), and MgO's barriers on GaN are 2.3 eV for holes and 0.1 for electrons, against a measured 1.2 and 2.8 (Supardan and colleagues, 2019)."], "caution": "Some of these results are doubtful; see the notes after them.", "quench_ps": 13.8, "partly_crystallised": false, "density_g_cm3": 4.796, "optical_permittivity_zz": 4.139, "gap_ev": {"r2scan": 4.426, "hse06": 5.537, "dielectric_dependent_pbe0": 6.225, "dielectric_dependent_pbe0_with_vibrations": 6.035}, "cations": {"Al": {"anions_around": 4.667, "median_bond_angstrom": 1.81}, "Zr": {"anions_around": 6.679, "median_bond_angstrom": 2.153}}, "largest_force_left_ev_angstrom": 0.03, "structure_from_learned_potential": {"lattice_angstrom": [[11.205, 0.0, 0.0], [0.0, 11.205, 0.0], [0.0, 0.0, 11.205]], "sites_fractional": [["O", 0.1973, 0.613, 0.7325], ["O", 0.9949, 0.917, 0.779], ["O", 0.2626, 0.8573, 0.7538], ["O", 0.3784, 0.3373, 0.0335], ["Zr", 0.7141, 0.7232, 0.8539], ["Zr", 0.8336, 0.3214, 0.0501], ["Al", 0.8951, 0.5436, 0.7518], ["Zr", 0.6986, 0.5931, 0.5856], ["O", 0.3391, 0.722, 0.5472], ["O", 0.5976, 0.8835, 0.7991], ["O", 0.1905, 0.187, 0.4385], ["Zr", 0.1054, 0.7558, 0.8087], ["O", 0.9206, 0.3975, 0.3783], ["O", 0.4222, 0.226, 0.4828], ["O", 0.4274, 0.4825, 0.3638], ["Zr", 0.0944, 0.2975, 0.3429], ["Al", 0.4658, 0.9119, 0.4175], ["O", 0.2389, 0.0368, 0.214], ["O", 0.476, 0.1772, 0.1851], ["Al", 0.4708, 0.7722, 0.9504], ["O", 0.3825, 0.703, 0.0587], ["Zr", 0.554, 0.0324, 0.8979], ["O", 0.9557, 0.1916, 0.9864], ["Zr", 0.7955, 0.2913, 0.4582], ["O", 0.3066, 0.9748, 0.4198], ["O", 0.0301, 0.9827, 0.5396], ["Zr", 0.3489, 0.1407, 0.3227], ["O", 0.7954, 0.9851, 0.5869], ["O", 0.2356, 0.0483, 0.6335], ["O", 0.2611, 0.2774, 0.2401], ["O", 0.158, 0.0687, 0.9561], ["O", 0.2057, 0.5006, 0.0716], ["O", 0.7424, 0.1091, 0.8545], ["Zr", 0.3235, 0.4365, 0.1899], ["O", 0.452, 0.9547, 0.5785], ["O", 0.0149, 0.4599, 0.8027], ["O", 0.4156, 0.9194, 0.9524], ["O", 0.3463, 0.4624, 0.7966], ["O", 0.2526, 0.2608, 0.6939], ["Zr", 0.9179, 0.8395, 0.629], ["Zr", 0.8824, 0.0165, 0.4163], ["Zr", 0.0924, 0.1511, 0.596], ["O", 0.3011, 0.4873, 0.5643], ["Zr", 0.6349, 0.0866, 0.2249], ["O", 0.051, 0.6195, 0.4331], ["O", 0.687, 0.2469, 0.1329], ["O", 0.1814, 0.4567, 0.3326], ["O", 0.7606, 0.2879, 0.6286], ["Zr", 0.3784, 0.6223, 0.7013], ["O", 0.7377, 0.5565, 0.7723], ["Zr", 0.3685, 0.2982, 0.8621], ["Zr", 0.8988, 0.0274, 0.885], ["Zr", 0.4015, 0.1293, 0.6427], ["O", 0.7754, 0.482, 0.1728], ["O", 0.9233, 0.699, 0.7629], ["O", 0.6167, 0.7672, 0.0083], ["O", 0.5773, 0.0923, 0.7075], ["Zr", 0.2279, 0.8776, 0.5701], ["Al", 0.4369, 0.7123, 0.2063], ["O", 0.7561, 0.3538, 0.9025], ["Zr", 0.1753, 0.4274, 0.7062], ["Zr", 0.6338, 0.5111, 0.2787], ["O", 0.7294, 0.9246, 0.2657], ["Al", 0.5283, 0.2888, 0.0839], ["O", 0.6053, 0.8384, 0.4552], ["O", 0.5423, 0.2273, 0.9296], ["O", 0.9575, 0.4548, 0.0473], ["Zr", 0.2411, 0.6062, 0.4217], ["O", 0.1806, 0.7914, 0.3954], ["O", 0.028, 0.6432, 0.1783], ["O", 0.1437, 0.8371, 0.1846], ["Zr", 0.7678, 0.8489, 0.0868], ["Al", 0.7203, 0.7775, 0.3501], ["O", 0.7968, 0.8783, 0.8982], ["O", 0.7222, 0.6264, 0.4142], ["Al", 0.2521, 0.8944, 0.2895], ["O", 0.9922, 0.9576, 0.2898], ["O", 0.5293, 0.5452, 0.6117], ["O", 0.8227, 0.678, 0.0016], ["O", 0.1672, 0.3345, 0.8992], ["Zr", 0.0709, 0.0438, 0.1375], ["Al", 0.0878, 0.1993, 0.8955], ["Zr", 0.6278, 0.9251, 0.6272], ["Al", 0.9832, 0.4919, 0.4869], ["Al", 0.2723, 0.9604, 0.8884], ["Zr", 0.1879, 0.6924, 0.0798], ["O", 0.5214, 0.4312, 0.1629], ["O", 0.6444, 0.4007, 0.4351], ["O", 0.1873, 0.833, 0.9561], ["O", 0.0844, 0.7757, 0.6163], ["Al", 0.0886, 0.4714, 0.9601], ["O", 0.8723, 0.5218, 0.593], ["O", 0.7524, 0.1455, 0.3622], ["Zr", 0.6682, 0.2571, 0.7759], ["O", 0.729, 0.7606, 0.6524], ["O", 0.4935, 0.684, 0.8225], ["O", 0.6412, 0.0013, 0.0614], ["O", 0.83, 0.7305, 0.225], ["O", 0.493, 0.2992, 0.7049], ["Al", 0.8854, 0.5912, 0.1195], ["O", 0.3718, 0.0985, 0.8319], ["O", 0.5835, 0.6814, 0.2466], ["O", 0.5156, 0.0463, 0.3531], ["O", 0.0222, 0.1956, 0.2133], ["Zr", 0.4599, 0.4002, 0.5154], ["O", 0.087, 0.6316, 0.9417], ["O", 0.3034, 0.6319, 0.2482], ["Zr", 0.0091, 0.7642, 0.3108], ["O", 0.872, 0.8196, 0.439], ["O", 0.9203, 0.9639, 0.0605], ["O", 0.4056, 0.8437, 0.28], ["O", 0.0765, 0.3828, 0.5574], ["O", 0.9523, 0.1841, 0.47], ["O", 0.016, 0.1588, 0.7623]]}, "structure_after_r2scan": {"lattice_angstrom": [[10.961, 0.031, 0.023], [0.031, 11.396, -0.082], [0.023, -0.082, 11.259]], "sites_fractional": [["O", 0.1968, 0.6118, 0.7288], ["O", 0.9958, 0.9166, 0.7768], ["O", 0.2633, 0.8589, 0.7546], ["O", 0.375, 0.3328, 0.0353], ["Zr", 0.7141, 0.7259, 0.8551], ["Zr", 0.8345, 0.3246, 0.0519], ["Al", 0.8961, 0.5471, 0.7513], ["Zr", 0.6992, 0.5967, 0.5862], ["O", 0.3444, 0.7184, 0.55], ["O", 0.5949, 0.8859, 0.8009], ["O", 0.1915, 0.1862, 0.4424], ["Zr", 0.106, 0.7551, 0.8073], ["O", 0.9182, 0.3972, 0.3785], ["O", 0.4255, 0.2248, 0.4836], ["O", 0.4295, 0.4853, 0.3675], ["Zr", 0.0958, 0.2994, 0.3504], ["Al", 0.4675, 0.9135, 0.4129], ["O", 0.2369, 0.0349, 0.2135], ["O", 0.476, 0.1779, 0.1865], ["Al", 0.4677, 0.779, 0.948], ["O", 0.3817, 0.7077, 0.0559], ["Zr", 0.5527, 0.0349, 0.8985], ["O", 0.9561, 0.191, 0.9927], ["Zr", 0.7962, 0.2889, 0.4584], ["O", 0.3037, 0.9747, 0.4175], ["O", 0.0289, 0.981, 0.5405], ["Zr", 0.3471, 0.1395, 0.3239], ["O", 0.7929, 0.9834, 0.586], ["O", 0.2359, 0.0455, 0.6347], ["O", 0.2594, 0.2763, 0.2438], ["O", 0.152, 0.0667, 0.9552], ["O", 0.2078, 0.5014, 0.0693], ["O", 0.7454, 0.1058, 0.8528], ["Zr", 0.321, 0.4347, 0.1902], ["O", 0.4496, 0.9559, 0.5748], ["O", 0.0159, 0.4606, 0.7996], ["O", 0.4123, 0.9243, 0.9542], ["O", 0.346, 0.46, 0.7963], ["O", 0.2489, 0.2601, 0.6907], ["Zr", 0.9192, 0.8403, 0.6273], ["Zr", 0.8808, 0.0144, 0.4169], ["Zr", 0.0907, 0.1457, 0.5989], ["O", 0.302, 0.4864, 0.5633], ["Zr", 0.6366, 0.0874, 0.2232], ["O", 0.0511, 0.6211, 0.4296], ["O", 0.6888, 0.2476, 0.1341], ["O", 0.1822, 0.4577, 0.3339], ["O", 0.76, 0.2882, 0.628], ["Zr", 0.3804, 0.6178, 0.7021], ["O", 0.7369, 0.5613, 0.7736], ["Zr", 0.3677, 0.2985, 0.8628], ["Zr", 0.9023, 0.0246, 0.8886], ["Zr", 0.401, 0.1308, 0.6427], ["O", 0.7737, 0.4844, 0.1725], ["O", 0.9239, 0.7003, 0.7617], ["O", 0.6144, 0.7728, 0.0094], ["O", 0.5771, 0.0903, 0.7074], ["Zr", 0.2335, 0.8759, 0.5696], ["Al", 0.4383, 0.7133, 0.2021], ["O", 0.7584, 0.3504, 0.9022], ["Zr", 0.1754, 0.4269, 0.7], ["Zr", 0.631, 0.5113, 0.2821], ["O", 0.728, 0.9238, 0.2649], ["Al", 0.5279, 0.2868, 0.0857], ["O", 0.6057, 0.8385, 0.4536], ["O", 0.5433, 0.2267, 0.9307], ["O", 0.9565, 0.4583, 0.0432], ["Zr", 0.248, 0.6066, 0.4195], ["O", 0.1857, 0.7893, 0.3957], ["O", 0.0283, 0.641, 0.1773], ["O", 0.1454, 0.8307, 0.1859], ["Zr", 0.7687, 0.85, 0.0876], ["Al", 0.7201, 0.7757, 0.3489], ["O", 0.7998, 0.8779, 0.9012], ["O", 0.7226, 0.6266, 0.4152], ["Al", 0.2506, 0.8942, 0.2883], ["O", 0.9963, 0.9598, 0.2917], ["O", 0.5317, 0.5382, 0.6149], ["O", 0.8228, 0.6803, 0.0023], ["O", 0.166, 0.332, 0.9002], ["Zr", 0.0657, 0.0531, 0.142], ["Al", 0.0864, 0.1993, 0.897], ["Zr", 0.625, 0.9235, 0.6286], ["Al", 0.9819, 0.4961, 0.4821], ["Al", 0.2668, 0.9601, 0.8895], ["Zr", 0.1875, 0.691, 0.0771], ["O", 0.5198, 0.4279, 0.1646], ["O", 0.6451, 0.4005, 0.4347], ["O", 0.1823, 0.833, 0.9557], ["O", 0.0877, 0.7758, 0.6147], ["Al", 0.0905, 0.4723, 0.9567], ["O", 0.8739, 0.5258, 0.5934], ["O", 0.7525, 0.1439, 0.3626], ["Zr", 0.6717, 0.2528, 0.7765], ["O", 0.727, 0.762, 0.6526], ["O", 0.4938, 0.687, 0.8226], ["O", 0.6421, 0.004, 0.0598], ["O", 0.8296, 0.7308, 0.2247], ["O", 0.4939, 0.2958, 0.7068], ["Al", 0.883, 0.5923, 0.1184], ["O", 0.3689, 0.1012, 0.8318], ["O", 0.5849, 0.679, 0.247], ["O", 0.5147, 0.045, 0.3498], ["O", 0.0155, 0.2008, 0.221], ["Zr", 0.463, 0.3965, 0.5147], ["O", 0.0899, 0.6299, 0.9373], ["O", 0.3079, 0.6285, 0.2454], ["Zr", 0.0114, 0.7621, 0.3096], ["O", 0.8725, 0.8203, 0.4364], ["O", 0.9192, 0.9674, 0.0651], ["O", 0.4069, 0.8428, 0.2776], ["O", 0.0768, 0.3875, 0.5502], ["O", 0.9523, 0.1825, 0.4735], ["O", 0.0137, 0.1566, 0.7652]]}, "notes_on_the_results": {"known_limit": "Against 12 measured cases on GaN and SiC, ten of this method's conduction edges were within about 0.8 eV, as often high as low. MgO's was about 3 eV too low, and that of an oxide of Al and Ti 1.5 eV too high. So a change in the barrier for electrons between insulators was no better than predicting none. "}, "run_times": ["r²SCAN and HSE06 on the channel's crystal in our DFT code (4 atoms): 11 s on 16 vCPUs (Intel Xeon).", "melt, quench and vibrations of the glass with PET-MAD, 6 runs (114 atoms): 1,701 to 1,749 s each on 4 vCPUs (AMD EPYC).", "r²SCAN relaxation of the glass in our DFT code, 6 runs (114 atoms): 88 to 669 s each on 16 vCPUs (AMD EPYC).", "levels of the glass in our DFT code, once with HSE06 and twice with dielectric-dependent PBE0, 6 runs (114 atoms): 209 to 320 s each on 16 vCPUs (AMD EPYC).", "melt and quench of the insulator on the channel with PET-MAD, 10 runs (291 atoms): 603 to 2,010 s each on 16 vCPUs (AMD EPYC, Intel Xeon).", "r²SCAN relaxation of the stack in our DFT code, 10 runs (381 atoms): 273 to 712 s each on 16 vCPUs (AMD EPYC)."]}